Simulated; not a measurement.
{"step": "SiIOCH3* → SiOCH3* + I*", "face": "ZrSi₂(021)", "about": "Part of a network of reactions for the thermal atomic layer deposition of ZrSi2 on itself. The slab was cut from the crystal at rev-vdW-DF2's lattice (a = 3.698, b = 14.789, c = 3.674 Å), and is 8.9 Å thick, with its lowest 56% of atoms held and Si outermost. In rev-vdW-DF2 it had the lowest surface energy, by only 2.8%, of 36 endings of 9 low-index faces that aren't polar, each in its smallest cell, at chemical potentials midway between those of the film's equilibria with its two neighbouring solids. In rev-vdW-DF2's tests of this slab with Cl, CO and an adatom, a finer k-mesh than the energies' moved an energy of adsorption by up to 0.02 eV (1.3%), a wider cell (where the site was the same) by 0.03 eV (2.3%), and more held layers by 0.10 eV (7.1%), where the percentages are of those energies' mean size. By rev-vdW-DF2's static energies this ending would take up more Si even at the film's Si-poor limit, so a lone fragment here binds to a face that would probably be partly covered.", "method": "Plane-wave PAW DFT in our DFT code. rev-vdW-DF2 made the structures and vibrations, from starts that learned potentials proposed, and r²SCAN+rVV10, optB88-vdW and RPBE are single points on those structures. optB88-vdW is close kin to rev-vdW-DF2, so their agreement shows little, and RPBE has no dispersion, so it binds large fragments too weakly. A star marks what is adsorbed. Each fragment is alone in its cell on a clean face, where a film that grows is crowded and rough. Energies are electronic, with no zero-point energy unless they say so. The slab is Zr18Si36, with its lowest 30 atoms held, in a cell of 0.92 nm² by 27.5 Å, with a dipole correction. Its k-mesh is 2×2 shifted for structures and 3×3 for energies, which are extrapolated from a Gaussian smearing of 0.2 eV. Each energy had a search for lower electronic states. rev-vdW-DF2's also tested for a magnet, and the other methods have spin only where it found one. Wavenumbers are with the slab held still, so by the reduced mass the stretch of a bond to one of its atoms is too low, by up to about half where that atom is much the lighter. Reactants and products are each at their lowest found, and apart, from runs that aren't among those timed here. Atoms count as bonded within 1.22 times the sum of their covalent radii plus 0.1 Å, and hollows of different stacking aren't told apart.", "search": "The learned potential PET-MAD began 18 scans and 40 guesses with the bonds half made, and refined the lowest, which it also tried at 24 other places. Another learned potential climbed from 32 copies of the lowest tops. DFT tried 4 of the lowest paths, and a lower one may exist. Moves between sites and conformers are taken to be faster than the step. One calculator jumped between all these structures, which is the likely cause of any warning on its trajectory's energy.", "known_errors": ["Against 15 barriers of small molecules on Ru, Rh, Ir and NiAl, derived from measurements (three are those of functionals that match molecular beams, one of them RPBE), the mean absolute error was 0.41 eV (46% of the mean size) in rev-vdW-DF2, 0.50 (55%) in r²SCAN+rVV10, 0.35 (39%) in optB88-vdW and 0.16 (18%) in RPBE. On average rev-vdW-DF2 put the 7 from the gas 0.56 eV (77%) too low, the 5 splittings on the surface 0.29 eV (31%) too low and the 3 recombinations 0.28 eV (22%) too high. In rev-vdW-DF2, 29 differences between them of over 0.2 eV (0.87 on average) were 58% off, and 86% had the right sign. So rev-vdW-DF2 missed our pass mark (0.2 eV and 25%, with differences under 50% off and 85% right in sign). RPBE met it. Trends between faces are barely tested. No measured case had a halogen, a precursor or a large ligand, or was on Mo or a silicide.", "A random 162 steps were searched again on PET-MAD alone, about three times as hard and from another seed. In rev-vdW-DF2 its top was over 0.1 eV lower (about 14% of a typical barrier) in 24, and that much higher in 11. Only 10 of the lower ones were converged saddles that lead to the products, and those were at most 0.5 eV lower.", "As a test of the program alone, VASP made r²SCAN+rVV10 single points on the same structures for 1099 steps of smaller fragments without spin. Its barriers differed from our DFT code's by a mean 0.004 eV (0.6% of their mean size), and by at most 0.03."], "outcome": "The top is a saddle that was converged on DFT's forces, with a negative curvature along its mode. DFT relaxations from its two sides gave the structures before and after it. Those could stop at 0.05 eV/Å, so either may be a shelf and no true minimum.", "top_above_the_reactants_eV": {"rev-vdW-DF2": 0.18, "r²SCAN+rVV10": 0.27, "optB88-vdW": 0.22, "RPBE": 0.32, "range": "0.14 eV, 57% of their mean size (0.09 eV without RPBE)"}, "reaction_energy_eV": {"rev-vdW-DF2": -0.92, "r²SCAN+rVV10": -0.97, "optB88-vdW": -0.81, "RPBE": -0.84, "range": "0.16 eV, 18% of their mean size (0.16 eV without RPBE)", "signs": "agree"}, "rates": {"about": "By transition-state theory, at kT/h over the highest in free energy of the top and the two sides, with no tunnelling, diffusion or count of equivalent paths. Where two fragments meet, a constant is per site, and is to be multiplied by both coverages. The adsorbate's atoms vibrate harmonically on a rigid slab, with imaginary modes and those under 50 cm⁻¹ raised to that, which understates the entropy of what is loosely bound.", "°C": [200, 300, 400], "forward": {"rev-vdW-DF2_zero_point_change_to_the_top_eV": -0.01, "rev-vdW-DF2_prefactor_over_the_top_at_300_°C_per_s": "2.6e+12", "log10_rate_constant_per_s": {"rev-vdW-DF2": [10.6, 11.0, 11.2], "r²SCAN+rVV10": [9.6, 10.2, 10.5], "optB88-vdW": [10.1, 10.5, 10.8], "RPBE": [9.1, 9.7, 10.1], "range": [1.5, 1.3, 1.1], "range_without_RPBE": [1.0, 0.8, 0.7]}}, "backward": {"rev-vdW-DF2_zero_point_change_to_the_top_eV": 0.0, "rev-vdW-DF2_prefactor_over_the_top_at_300_°C_per_s": "2.3e+12", "log10_rate_constant_per_s": {"rev-vdW-DF2": [0.7, 2.7, 4.2], "r²SCAN+rVV10": [-0.8, 1.5, 3.2], "optB88-vdW": [1.4, 3.3, 4.7], "RPBE": [0.0, 2.2, 3.7], "range": [2.2, 1.8, 1.5], "range_without_RPBE": [2.2, 1.8, 1.5]}}}, "in_rev-vdW-DF2": {"apart": {"SiIOCH3*": "Si to 2 Si and 1 Zr", "SiOCH3*": "Si to 3 Si and 2 Zr", "I*": "I to 1 Si and 1 Zr"}, "along_the_path": {"before": {"eV_against_the_top_on_the_structures_mesh": -0.09, "parting_Si6–I7_Å": 2.63, "bonded": "Si to 2 Si and 1 Zr; I to 1 Zr"}, "top": {"eV_against_the_top_on_the_structures_mesh": 0.0, "parting_Si6–I7_Å": 3.04, "bonded": "Si to 2 Si and 2 Zr; I to 1 Si and 1 Zr"}, "after": {"eV_against_the_top_on_the_structures_mesh": -0.77, "parting_Si6–I7_Å": 4.49, "bonded": "Si to 2 Si and 2 Zr; I to 1 Si and 1 Zr"}}, "at_the_top": {"bonds_to_the_slab_Å": {"Si6–Si(s)": [2.32, 2.36], "Si6–Zr(s)": [2.76, 3.29], "I7–Si(s)": [2.86], "I7–Zr(s)": [3.18]}, "own_bonds_Å": {"C1–H2": 1.1, "C1–H3": 1.1, "C1–H4": 1.1, "C1–O5": 1.44, "O5–Si6": 1.65, "Si6–I7": 3.04}, "bader_charge_e": -0.46, "bader_charges_e": {"C1": 0.48, "H2": 0.03, "H3": 0.02, "H4": 0.02, "O5": -1.34, "Si6": 0.71, "I7": -0.38}, "work_function_eV": {"clean": 4.95, "with_it": 4.52}, "d_band_centre_of_the_bonded_atoms_when_clean_eV": 1.29, "largest_move_of_a_slab_atom_Å": 0.13, "wavenumbers_cm-1": "46i 45 66 70 72 98 102 154 168 244 339 748 1036 1133 1152 1423 1439 1444 2918 2983 3032", "structure_Å": "C1 0.00 0.00 3.23; H2 -0.03 -0.48 4.22; H3 0.02 1.09 3.35; H4 -0.89 -0.29 2.65; O5 1.20 -0.45 2.58; Si6 1.54 -0.16 1.00; I7 2.64 2.57 1.77; Zr(s) 1.06 -1.51 -1.35; Zr(s) 3.17 1.64 -1.23; Si(s) 0.34 1.18 -0.47; Si(s) 3.58 -0.94 0.12; Si(s) 2.54 4.36 -0.45"}}, "run_times": ["a search for a fragment's poses with the learned potential PET-MAD (61 atoms): 428 s on 16 vCPUs (Intel Xeon).", "a search for a step's saddles with the learned potential PET-MAD (61 atoms): 324 s on 16 vCPUs (Intel Xeon).", "rev-vdW-DF2 search for a saddle and its ends in our DFT code, with the learned potential PET-MAD choosing the steps, 2 runs (61 atoms): 281 to 427 s each on 16 vCPUs (AMD EPYC).", "rev-vdW-DF2 relaxation of a slab in our DFT code (54 atoms): 18 s on 16 vCPUs (AMD EPYC).", "rev-vdW-DF2 single point on a slab in our DFT code, with a search for lower electronic states, 3 runs (54 to 61 atoms): 10 to 330 s each on 16 vCPUs (AMD EPYC, Intel Xeon).", "r²SCAN+rVV10 single point on a slab in our DFT code, with a search for lower electronic states, 2 runs (54 to 61 atoms): 81 to 227 s each on 16 vCPUs (AMD EPYC, Intel Xeon).", "optB88-vdW single point on a slab in our DFT code, with a search for lower electronic states, 2 runs (54 to 61 atoms): 33 to 75 s each on 16 vCPUs (AMD EPYC, Intel Xeon).", "RPBE single point on a slab in our DFT code, with a search for lower electronic states, 2 runs (54 to 61 atoms): 38 to 42 s each on 16 vCPUs (Intel Xeon).", "searches for saddles and their ends with a learned potential, and not DFT (61 atoms): 26 s on one shared H100.", "rev-vdW-DF2 force constants of an adsorbate by finite differences in our DFT code, 2 runs (61 atoms): 243 to 413 s each on 16 vCPUs (Intel Xeon)."]}